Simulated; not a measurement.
{"material": "amorphous SiO₂/largely crystalline HfO₂ with an oxide layer of 75% U and 25% Be", "family": "dipole layers between amorphous silica and largely crystalline hafnia", "design": {"dopant": "Be", "codopant": "U", "share": 75}, "added_cations_1e14_per_cm2": {"Be": 1.81, "U": 5.44}, "method": "Learned potentials made this structure. NEP89 quenched the two films, and PET-MAD relaxed them, and then, with every mass set to 25 u, melted the middle of the stack at 5000 K, held it at 3200 K for 4.5 ps, cooled it to 1400 K in 9 ps and then to 100 K, and relaxed it. r²SCAN at 500 eV (PAW, Γ point, dipole correction) then relaxed it for up to 12 steps, towards 0.12 eV/Å. Atoms tagged 0 stayed where the potentials put them, and those tagged 2 moved as one body. The undoped stacks' and crystalline oxides' values were calculated beforehand in the DFT code, with the same PAW files. A threshold shift is the vacuum step of a blank, which is the same stack with a layer of HfO₂, less this stack's.", "check_against_measurements": "This method missed its check: for six elements, differences between mean shifts were 0.32 V off, where 0.25 was allowed and predicting no change gives 0.44. That supports a large change's direction, and not its size. The other quantities are unchecked. No measured shift was compared for Be. No measured shift was compared for U.", "limits": "There is no silicon channel, gate metal or fixed charge, and the layer was put at the interface by hand. The potentials have no explicit long-range electrostatics. PET-MAD's energies favour large dipoles more than r²SCAN's do, so it probably exaggerates differences between layers. The slab's free faces can set its gap. The melt's height is fixed by an assumed volume for each oxide, which the added thickness mostly repeats.", "note": "This is one small glass. Its step scatters from glass to glass by 0.6 to 1.2 V, depending on the layer, so only the mean of many is a prediction. A state's shares are as the DFT code divides it among the atoms, and another division would give other shares.", "zero_of_the_shifts": "The blank only adds HfO₂ to HfO₂, which should shift nothing, yet its vacuum step lies 0.26 ± 0.05 V from that of the stack with no layer, for an unknown cause. So the zero of these shifts is unsure by about that much, and those from the blank were mostly more negative than the measured ones. This layer's mean shift is negative from the blank and positive from the stack with no layer, so the calculation doesn't show which way it moves a threshold.", "threshold_shift_of_all_cells_V": {"mean": -0.044, "standard_error": 0.062, "cells": 123, "mean_from_the_stack_with_no_layer": 0.228}, "r2SCAN": {"vacuum_step_hafnia_less_silica_eV": -1.17, "slab_gap_eV": 1.006, "highest_filled_state_shares": {"Si": 0.0, "O": 0.95, "Hf": 0.05, "U": 0.0, "Be": 0.0}, "lowest_empty_state_shares": {"Si": 0.0, "O": 0.09, "Hf": 0.0, "U": 0.9, "Be": 0.0}, "threshold_shift_V": -0.31, "largest_force_left_eV_per_angstrom": 0.091, "dopants": {"Be": {"effective_coordination_number": 3.44, "oxygen_bond_angstrom": 1.589, "share_of_its_oxygens_on_Si": 0.57, "share_of_its_oxygens_on_Hf": 0.29}, "U": {"effective_coordination_number": 4.29, "oxygen_bond_angstrom": 1.995, "share_of_its_oxygens_on_Si": 0.39, "share_of_its_oxygens_on_Hf": 0.48}}, "Si_O_Si_bridges": 37, "oxygens_on_one_Si": 22, "O_O_bonds": 0}, "structure_from_the_learned_potentials": {"cell_angstrom": [10.5, 10.5, 30.0], "elements": "Si O Si O O O O O O Si O O Si O O O Si O O O Si O O O Si O O O O O Si O Si Si Si Si Si Si O O O O O Si Si O O O Si O O Si O Si Si O O Si O Si O O O O Si O O O O O Si O O Hf O O O O O O O O Hf Hf O Hf O O Hf O O O O O O O O O Hf Hf Hf Hf Hf Hf Hf O Hf O O O O O Hf Hf Hf Hf O O O Hf O O O Hf O O O Hf O O O O O Hf Hf O O O O Hf O Hf O O O O O O U O O O O O O O U O O O O O O U O Be U Be O O U U", "tags": "0010100110000100011111110000010100001110001101101101011001100100011011102112212211121121212121122212121112211112112122112222112222121221121212211111111111111111111111111111", "positions_angstrom": [[4.132, 8.754, 5.987], [2.688, 8.373, 5.285], [4.215, 9.598, 13.255], [7.721, 10.191, 6.348], [8.783, 0.053, 14.303], [3.812, 10.216, 6.595], [1.936, 1.716, 6.105], [8.236, 3.469, 18.871], [4.024, 0.019, 10.244], [5.612, 3.394, 6.699], [0.353, 2.418, 8.195], [10.269, 0.332, 6.701], [8.254, 7.881, 8.522], [9.095, 2.738, 10.382], [8.756, 3.938, 7.957], [3.432, 5.638, 8.405], [9.342, 2.672, 8.788], [1.976, 1.367, 11.027], [8.234, 5.898, 12.259], [6.492, 2.087, 10.236], [8.204, 7.545, 17.744], [5.821, 4.604, 10.79], [10.267, 7.558, 11.652], [1.553, 6.36, 10.186], [0.407, 1.832, 6.657], [3.043, 1.366, 8.375], [9.001, 9.326, 8.505], [4.945, 4.82, 6.275], [0.233, 7.231, 5.606], [6.146, 9.122, 10.298], [9.237, 6.753, 6.045], [3.652, 7.944, 9.609], [8.638, 3.799, 6.33], [2.546, 6.866, 9.03], [3.883, 5.871, 6.85], [1.753, 7.31, 6.132], [1.068, 6.552, 11.747], [7.555, 4.046, 16.184], [4.006, 2.767, 10.294], [9.83, 2.774, 5.83], [2.514, 5.866, 5.955], [5.71, 3.415, 8.303], [6.895, 4.338, 14.694], [3.208, 3.718, 14.285], [7.04, 8.724, 6.129], [4.359, 4.546, 13.428], [3.781, 8.681, 14.539], [8.46, 1.379, 8.311], [5.483, 3.277, 9.886], [1.571, 8.324, 16.963], [4.424, 7.41, 6.875], [8.675, 7.295, 11.53], [5.634, 8.903, 5.325], [7.814, 2.006, 11.154], [2.043, 1.329, 12.661], [9.16, 6.843, 7.668], [8.917, 5.226, 5.617], [3.232, 1.374, 9.974], [8.187, 7.244, 9.987], [3.354, 1.25, 6.806], [6.888, 8.104, 7.65], [0.459, 5.231, 12.474], [7.098, 3.296, 6.034], [4.581, 2.198, 6.295], [8.854, 0.055, 7.461], [4.2, 8.635, 11.987], [7.834, 8.53, 12.198], [1.863, 7.658, 7.752], [2.293, 7.009, 12.672], [7.407, 3.021, 12.404], [4.563, 9.008, 10.43], [8.114, 7.74, 5.382], [9.172, 1.4, 24.661], [4.704, 2.816, 17.384], [4.601, 8.611, 17.408], [6.363, 1.398, 24.711], [9.173, 4.902, 24.658], [7.891, 8.379, 21.133], [1.433, 3.149, 22.899], [3.928, 8.399, 24.662], [0.413, 3.322, 18.896], [8.467, 7.48, 14.529], [9.394, 2.07, 18.125], [10.467, 10.147, 24.287], [2.705, 4.795, 20.919], [6.279, 10.221, 18.004], [3.923, 1.405, 24.657], [7.693, 0.874, 18.658], [7.8, 1.4, 23.188], [7.762, 1.461, 21.107], [3.964, 6.648, 22.702], [3.33, 6.126, 18.719], [9.179, 8.401, 24.661], [10.046, 8.621, 19.865], [6.962, 7.19, 16.733], [3.92, 4.903, 24.662], [6.362, 4.898, 24.712], [3.958, 3.156, 22.702], [8.536, 10.159, 20.324], [5.217, 6.649, 24.288], [3.702, 6.54, 14.025], [2.552, 4.9, 23.186], [7.125, 3.319, 20.401], [0.306, 9.483, 18.26], [9.053, 6.74, 20.567], [6.683, 3.15, 22.898], [10.47, 6.649, 24.283], [9.755, 3.407, 13.974], [4.721, 0.833, 17.119], [2.944, 1.414, 21.025], [0.862, 5.708, 17.164], [9.209, 3.148, 22.704], [4.216, 6.425, 20.572], [3.902, 3.157, 20.531], [7.8, 4.9, 23.187], [5.261, 6.449, 17.504], [9.212, 10.148, 22.704], [1.114, 4.9, 24.709], [5.794, 9.987, 13.518], [3.48, 10.053, 20.412], [1.113, 1.398, 24.715], [6.369, 8.401, 24.713], [6.686, 10.148, 22.896], [5.212, 3.15, 24.285], [6.153, 4.366, 17.135], [5.604, 7.036, 19.395], [6.688, 6.651, 22.901], [5.22, 10.148, 24.286], [1.436, 10.15, 22.899], [3.963, 10.146, 22.705], [5.323, 4.607, 20.747], [9.213, 6.651, 22.701], [5.46, 2.486, 19.367], [2.555, 8.401, 23.188], [2.549, 1.4, 23.188], [0.675, 0.9, 13.372], [7.998, 5.012, 21.12], [1.439, 6.651, 22.894], [8.039, 2.485, 16.352], [10.463, 3.148, 24.288], [2.298, 10.062, 18.721], [7.805, 8.4, 23.189], [1.12, 8.398, 24.711], [3.049, 8.209, 21.002], [3.202, 3.386, 18.538], [6.753, 9.742, 16.001], [9.675, 7.936, 17.149], [10.116, 0.626, 19.442], [10.365, 5.103, 14.503], [2.455, 2.767, 13.252], [3.856, 3.056, 15.598], [4.085, 6.376, 15.948], [5.726, 6.7, 13.444], [0.38, 6.833, 14.968], [9.854, 0.259, 16.938], [1.987, 0.273, 15.876], [9.906, 1.331, 15.061], [0.392, 6.045, 20.073], [7.996, 0.474, 11.489], [5.256, 10.062, 19.712], [7.757, 8.92, 18.543], [8.339, 6.345, 18.782], [3.29, 0.384, 13.129], [3.186, 9.64, 16.624], [2.227, 4.962, 14.616], [7.237, 9.685, 11.22], [7.214, 8.763, 14.356], [0.488, 7.177, 16.58], [8.88, 4.976, 16.143], [0.231, 2.564, 16.209], [6.482, 4.836, 12.777], [1.517, 4.946, 18.861]]}, "structure_after_r2SCAN": {"cell_angstrom": [10.5, 10.5, 30.0], "elements": "Si O Si O O O O O O Si O O Si O O O Si O O O Si O O O Si O O O O O Si O Si Si Si Si Si Si O O O O O Si Si O O O Si O O Si O Si Si O O Si O Si O O O O Si O O O O O Si O O Hf O O O O O O O O Hf Hf O Hf O O Hf O O O O O O O O O Hf Hf Hf Hf Hf Hf Hf O Hf O O O O O Hf Hf Hf Hf O O O Hf O O O Hf O O O Hf O O O O O Hf Hf O O O O Hf O Hf O O O O O O U O O O O O O O U O O O O O O U O Be U Be O O U U", "tags": "0010100110000100011111110000010100001110001101101101011001100100011011102112212211121121212121122212121112211112112122112222112222121221121212211111111111111111111111111111", "positions_angstrom": [[4.132, 8.754, 5.987], [2.688, 8.373, 5.285], [4.31, 9.494, 13.249], [7.721, 10.191, 6.348], [8.824, -0.04, 14.262], [3.812, 10.216, 6.595], [1.936, 1.716, 6.105], [8.378, 3.23, 18.856], [4.069, -0.023, 10.225], [5.612, 3.394, 6.699], [0.353, 2.418, 8.195], [10.269, 0.332, 6.701], [8.254, 7.881, 8.522], [9.113, 2.727, 10.383], [8.756, 3.938, 7.957], [3.432, 5.638, 8.405], [9.342, 2.672, 8.788], [2.022, 1.296, 11.03], [8.269, 5.851, 12.244], [6.522, 2.033, 10.205], [8.37, 7.335, 17.714], [5.864, 4.537, 10.804], [10.315, 7.496, 11.71], [1.575, 6.34, 10.204], [0.407, 1.832, 6.657], [3.043, 1.366, 8.375], [9.001, 9.326, 8.505], [4.945, 4.82, 6.275], [0.233, 7.231, 5.606], [6.2, 9.088, 10.253], [9.237, 6.753, 6.045], [3.665, 7.928, 9.605], [8.638, 3.799, 6.33], [2.546, 6.866, 9.03], [3.883, 5.871, 6.85], [1.753, 7.31, 6.132], [1.116, 6.492, 11.773], [7.67, 3.872, 16.135], [4.047, 2.707, 10.318], [9.83, 2.774, 5.83], [2.514, 5.866, 5.955], [5.71, 3.415, 8.303], [6.956, 4.14, 14.668], [3.35, 3.558, 14.284], [7.04, 8.724, 6.129], [4.464, 4.398, 13.395], [3.886, 8.545, 14.515], [8.46, 1.379, 8.311], [5.509, 3.224, 9.873], [1.735, 8.117, 16.875], [4.424, 7.41, 6.875], [8.731, 7.246, 11.526], [5.634, 8.903, 5.325], [7.849, 1.942, 11.107], [2.127, 1.2, 12.65], [9.16, 6.843, 7.668], [8.917, 5.226, 5.617], [3.266, 1.327, 9.964], [8.248, 7.231, 9.989], [3.354, 1.25, 6.806], [6.888, 8.104, 7.65], [0.51, 5.153, 12.496], [7.098, 3.296, 6.034], [4.581, 2.198, 6.295], [8.854, 0.055, 7.461], [4.322, 8.558, 11.966], [7.879, 8.484, 12.186], [1.863, 7.658, 7.752], [2.361, 6.92, 12.686], [7.441, 2.934, 12.387], [4.616, 8.969, 10.4], [8.114, 7.74, 5.382], [9.365, 1.071, 24.626], [4.86, 2.585, 17.366], [4.795, 8.403, 17.422], [6.556, 1.068, 24.676], [9.366, 4.573, 24.623], [8.096, 8.054, 21.088], [1.626, 2.82, 22.864], [4.121, 8.069, 24.627], [0.579, 3.08, 18.8], [8.67, 7.553, 14.507], [9.521, 1.839, 18.126], [10.66, 9.818, 24.252], [2.867, 4.492, 20.857], [6.438, 10.014, 18.034], [4.116, 1.076, 24.622], [7.856, 0.667, 18.617], [7.993, 1.07, 23.153], [7.94, 1.152, 21.069], [4.157, 6.319, 22.667], [3.504, 5.83, 18.652], [9.372, 8.071, 24.626], [10.26, 8.361, 19.83], [7.129, 7.016, 16.685], [4.113, 4.573, 24.627], [6.555, 4.569, 24.677], [4.151, 2.826, 22.667], [8.736, 9.852, 20.339], [5.41, 6.32, 24.253], [3.79, 6.411, 14.01], [2.745, 4.571, 23.151], [7.285, 3.02, 20.399], [0.469, 9.258, 18.229], [9.231, 6.416, 20.531], [6.876, 2.82, 22.863], [10.663, 6.32, 24.248], [9.83, 3.23, 13.892], [4.869, 0.609, 17.106], [3.122, 1.105, 20.99], [1.0, 5.489, 17.126], [9.402, 2.819, 22.669], [4.396, 6.114, 20.553], [4.066, 2.847, 20.519], [7.993, 4.57, 23.152], [5.438, 6.259, 17.466], [9.405, 9.818, 22.669], [1.306, 4.57, 24.674], [5.867, 9.926, 13.562], [3.674, 9.741, 20.43], [1.306, 1.069, 24.68], [6.562, 8.071, 24.678], [6.879, 9.819, 22.86], [5.405, 2.82, 24.25], [6.303, 4.168, 17.114], [5.765, 6.76, 19.369], [6.881, 6.321, 22.866], [5.413, 9.818, 24.251], [1.629, 9.82, 22.864], [4.156, 9.817, 22.67], [5.487, 4.303, 20.749], [9.406, 6.321, 22.666], [5.62, 2.229, 19.316], [2.748, 8.071, 23.153], [2.742, 1.07, 23.153], [0.773, 0.712, 13.36], [8.181, 4.708, 21.074], [1.632, 6.322, 22.858], [8.21, 2.327, 16.303], [10.656, 2.819, 24.253], [2.482, 9.768, 18.708], [7.998, 8.07, 23.154], [1.312, 8.068, 24.676], [3.251, 7.882, 20.959], [3.334, 3.074, 18.511], [6.918, 9.616, 16.025], [9.842, 7.736, 17.126], [10.27, 0.366, 19.386], [10.557, 4.85, 14.531], [2.51, 2.629, 13.299], [4.019, 2.899, 15.582], [4.259, 6.253, 15.9], [5.821, 6.563, 13.398], [0.492, 6.607, 14.949], [10.057, 0.105, 16.847], [2.215, 0.126, 15.924], [10.008, 1.198, 15.005], [0.58, 5.74, 20.015], [8.056, 0.418, 11.443], [5.447, 9.828, 19.75], [7.929, 8.702, 18.53], [8.504, 6.12, 18.73], [3.377, 0.267, 13.104], [3.361, 9.426, 16.638], [2.383, 4.818, 14.626], [7.288, 9.632, 11.18], [7.311, 8.697, 14.345], [0.638, 6.961, 16.558], [8.964, 4.845, 16.037], [0.428, 2.456, 16.055], [6.564, 4.735, 12.761], [1.721, 4.671, 18.802]]}, "run_times": ["melt and quench of 2 cells with the learned potential PET-MAD, 64 runs (172 atoms): 2,895 to 4,950 s each on 4 vCPUs (AMD EPYC, Intel Xeon).", "r²SCAN relaxation, 128 runs (172 atoms): 465 to 4,455 s each on 16 vCPUs (AMD EPYC, Intel Xeon).", "HSE06 single point, 4 runs (172 atoms): 569 to 924 s each on 16 vCPUs (AMD EPYC)."]}